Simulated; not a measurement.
{"formula": "PdSb2O6", "space_group": "P-31m", "property": "Mössbauer parameters", "of": {"nucleus": "121Sb"}, "method": {"name": "r²SCAN", "program": "dft", "known_error": "In our tests its isomer shifts missed 16 measured ones by 0.5 mm/s on average, and its quadrupole couplings missed 83 measured ones of various elements, three of them Sb's, by 10% in the median."}, "notes": ["The parameters are for atoms at rest. Velocities are for the γ ray of 37.13 keV. The coupling is eQVzz, for the ground level's tabulated quadrupole moment Q of −543 mb (Stone, IAEA, INDC(NDS)-0833, 2021).", "The hyperfine field rests on the calculated magnetic order, leaves out its orbital and dipolar parts, and isn't given as a value. At Sb in Pd₂MnSb it was 15% too large (Phys. Rev. C 13, OSTI 7362589).", "The isomer shift is against InSb, from the density at the nucleus by a straight line that is fitted to the measured shifts of 16 sites. In our tests that line put InSb itself at +0.47 mm/s, and not at zero. How well it ranks similar crystals hasn't been tested.", "Spin–orbit coupling is left out, which can move the gradients at and beside Sb. In our tests it moved some heavy elements' by next to nothing, and Bi's in Bi₂Se₃ by over half.", "The gradients are those of the magnetic state, whose order, uneven filling of the orbitals or slight distortion can give a site a gradient or an asymmetry that the structure's symmetry forbids.", "The remaining notes are on the crystal's structure and ground state.", "r²SCAN can choose the wrong magnetic order, or give one to a crystal that really has none."], "caution": "The crystal's structure or ground state is in some doubt; see the notes after the results.", "values": {"sites": {"Sb": {"isomer_shift_mm_per_s": 7.73, "quadrupole_coupling_mm_per_s": -2.83, "Vzz_1e21_V_per_m2": 6.44, "asymmetry": 0, "Vzz_axis": "along c", "contact_hyperfine_field_T": null}}}, "structure": {"cell": {"a": 5.254, "c": 4.631}, "sites": [["Pd", "1a", 0, 0, 0], ["Sb", "2d", "1/3", "2/3", 0.5], ["O", "6k", 0.3616, 0, 0.2691]], "relaxed_in": "r²SCAN", "starting_structure": "a calculated one, made by putting other elements into a structure from the Materials Project or the Crystallography Open Database and relaxing it with the learned potential PET-OMat"}, "ground_state": {"method": "r²SCAN", "program": "dft", "energy_above_hull_meV_per_atom": 15, "magnetic_order": "antiferromagnetic"}, "notes_on_the_results": {"notes": ["At Sb the calculation gives a contact hyperfine field of zero.", "By Löwdin's projections, Sb's valence shell holds 1.00 s and 1.76 p electrons, of which the p orbital along the axis of Vzz holds 0.58 electrons, and the two across it 0.59 each on average. These counts move charge from anions to cations, so they compare only between sites with like neighbours, and to about 0.03 electron. In our tests an imbalance of under 0.2 electron followed the gradient poorly. In a few test crystals an s electron was worth about −19 mm/s of shift, and a p electron +1.", "The remaining notes are on the crystal's structure and ground state.", "The crystal lies 15 meV per atom above another structure of this formula, one built by analogy with a form of NiSb₂O₆, in space group P4_2/mnm.", "Without a U, the gap in r²SCAN of a compound with moments on an open d shell can be several times too narrow."]}, "run_times": {"this_property": ["r²SCAN single point with electric field gradients (18 atoms, 196 k-points, spin-polarised): 10 s on 16 vCPUs (AMD EPYC).", "r²SCAN single point (18 atoms, 196 k-points, spin-polarised): 9 s on 16 vCPUs (AMD EPYC).", "Together these used 5.1 vCPU-minutes."]}}